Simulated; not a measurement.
{"formula": "K3MgIn3Cl8", "space_group": "R-3m", "property": "effective masses", "method": {"name": "r²SCAN+rVV10 without spin–orbit coupling or phonons, as the bare bands' conductivity masses, averaged over each edge's carriers at 300 K", "program": "The DFT code and BoltzTraP2 26.3.1", "known_error": "In our tests against HSE06 with spin–orbit coupling, r²SCAN's mean masses were 8% off for the electrons of 12 semiconductors and 13% off for the holes of nine, which were mostly too light."}, "notes": ["A carrier's mass is the harmonic mean over directions.", "The distance to the next band is the least at one k-point, among the states within 0.1 eV of the edge.", "Spin–orbit coupling on its heavy atoms can change the masses markedly.", "Spin–orbit coupling splits a degenerate valence top, and can make the holes' density-of-states mass lighter.", "Coordinates of k are in the reciprocal axes of the conventional cell.", "The remaining notes are on the crystal's structure and ground state.", "The gap of a halide in r²SCAN+rVV10 is typically 25 to 35% too narrow, by our tests."], "caution": "Some of these results are doubtful; see the notes after them.", "values": {"electron_mass_mₑ": 1.8, "electron_masses_by_direction_mₑ": {"in the ab plane": 2.3, "along c": 1.2}, "electron_density_of_states_mass_mₑ": 4.5, "effective_density_of_conduction_states_at_300_K_per_cm3": 2.4e+20, "conduction_bottom_at": "zone-boundary point k = (0.5, 0, 0.5)", "distance_to_the_next_conduction_band_eV": 0.0, "hole_mass_mₑ": 2.4, "hole_masses_by_direction_mₑ": {"in the ab plane": 5.0, "along c": 1.2}, "hole_density_of_states_mass_mₑ": 6.7, "effective_density_of_valence_states_at_300_K_per_cm3": 4.4e+20, "valence_top_at": "zone-boundary point k = (0, 0, 1.5)", "distance_to_the_next_valence_band_eV": 0.0}, "structure": {"cell": {"a": 8.681, "c": 21.872}, "sites": [["K", "9d", 0.5, 0, 0.5], ["Mg", "3b", 0, 0, 0.5], ["In", "9e", 0.5, 0, 0], ["Cl", "6c", 0, 0, 0.2464], ["Cl", "18h", 0.1383, 0.8617, 0.5671]], "relaxed_in": "r²SCAN+rVV10", "starting_structure": "a calculated one from the Alexandria database"}, "ground_state": {"method": "r²SCAN+rVV10", "program": "dft", "energy_above_hull_meV_per_atom": 86, "magnetic_order": "none"}, "notes_on_the_results": {"notes": ["Two bands meet at the valence top, to within 5 meV.", "With spin–orbit coupling the conduction bottom is at Γ, so the electrons' masses may differ from these."]}, "run_times": {"this_property": ["r²SCAN+rVV10 single point with band energies, 6 runs (15 atoms, 3×3×3 k-mesh): from 7 s (bands at 19 k-points) to 46 s (bands at 320 k-points) on 16 vCPUs, summing to 2.4 min.", "r²SCAN+rVV10 single point with band energies (15 atoms, 3×3×3 k-mesh, bands at 1 k-point): 9 s on 4 vCPUs (Intel Xeon).", "BoltzTraP2, band interpolation and Boltzmann transport (15 atoms, 6 bands, 582 irreducible k-points): 15 s on 4 vCPUs (AMD EPYC).", "Together these used 40 vCPU-minutes."]}}